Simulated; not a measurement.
{"fragment": "TiBr3", "formula": "TiBr3", "face": "TiN(100)", "about": "Part of a network of reactions for the thermal atomic layer deposition of TiN on itself. The slab was cut from the crystal at rev-vdW-DF2's lattice (a = 4.230 Å), and is 6.4 Å thick, with its lowest 50% of atoms held and N and Ti outermost. In rev-vdW-DF2 it had the lowest surface energy of 6 endings with the film's own formula, of 6 low-index faces that aren't polar, each in its smallest cell. In rev-vdW-DF2's tests of this slab with Cl, CO and an adatom, a finer k-mesh than the energies' moved an energy of adsorption by up to 0.03 eV (1.4%), a wider cell (where the site was the same) by 0.010 eV (0.5%), and more held layers by 0.12 eV (6.2%), where the percentages are of those energies' mean size. Its low work function can bring the program's warning of density in the vacuum, but 7.5 Å more vacuum moved the energies of NH₃, NH₂ and Br by under 0.001 eV (0.1% of their binding). Vibrations are taken on a rigid slab, so by the reduced mass the stretch of a bond to one of its N, other than H's, can be a quarter or more too low.", "method": "Plane-wave PAW DFT. rev-vdW-DF2 made the structures and vibrations, from starts that learned potentials proposed, and r²SCAN+rVV10, optB88-vdW and RPBE are single points on those structures. optB88-vdW is close kin to rev-vdW-DF2, so their agreement shows little, and RPBE has no dispersion, so it binds large fragments too weakly. A star marks what is adsorbed. Each fragment is alone in its cell on a clean face, where a film that grows is crowded and rough. Energies are electronic, with no zero-point energy unless they say so. The slab is Ti48N48, with its lowest 48 atoms held, in a cell of 1.07 nm² by 27.5 Å, with a dipole correction. Its k-mesh is 2×2 shifted for structures and 3×3 for energies, which are extrapolated from a Gaussian smearing of 0.2 eV. Each energy had a search for lower electronic states. rev-vdW-DF2's also tested for a magnet, and the other methods have spin only where it found one. Free molecules and solids were relaxed in rev-vdW-DF2 too, in cells and meshes of their own, and each method has one cutoff for them and the slab. Atoms count as bonded within 1.22 times the sum of their covalent radii plus 0.1 Å, and hollows of different stacking aren't told apart. Wavenumbers are with the slab held still, so by the reduced mass the stretch of a bond to one of its atoms is too low, by up to about half where that atom is much the lighter.", "search": "The learned potential PET-MAD relaxed 112 starts, which were made by docking it at random sites. It then tried 64 changes to the lowest. Another learned potential relaxed 144 more starts. DFT relaxed 3 of the proposed structures.", "known_errors": ["Against 9 binding energies of H, O and small molecules on Ru, Rh and Ir, derived from measurements, the mean absolute error was 0.33 eV (29% of the mean size) in rev-vdW-DF2, 0.49 (43%) in r²SCAN+rVV10, 0.33 (29%) in optB88-vdW and 0.29 (25%) in RPBE. In rev-vdW-DF2, all of them were too strong. RPBE's error is mostly that of NH₃ and two alkanes, which it binds too weakly or not at all. In rev-vdW-DF2, 7 differences between them of over 0.2 eV (0.61 on average) were 25% off, and 100% had the right sign. So rev-vdW-DF2 missed our pass mark (0.2 eV and 25%, with differences under 50% off and 85% right in sign). Trends between faces are barely tested. No measured case had a halogen, a precursor or a large ligand, or was on Mo or a compound.", "In all 26 whole reactions that were checked against tabulated enthalpies (of metal halides, carbonyls and RuO₄), all four methods put the way from the gaseous precursor to the film too far uphill, by a mean 1.6 to 1.9 eV a molecule (47% to 57% of the mean size). Their spread doesn't show this error, and how it's shared among the steps is unknown.", "A random 75 early fragments were searched again, about three times as hard and from another seed. In rev-vdW-DF2 that found a state over 0.1 eV lower (3% of a mean formation energy) in 6 of them, by at most 0.8 eV. The larger ones among them had had about 50 to 65 starts on PET-MAD, where later ones have 112."], "adsorption_energy_eV": {"reaction": "TiBr3(g) → TiBr3*", "unpaired_electrons_in_the_gas": 1, "rev-vdW-DF2": -3.37, "r²SCAN+rVV10": -3.65, "optB88-vdW": -3.46, "RPBE": -1.81, "range": "1.84 eV, 60% of their mean size (0.28 eV without RPBE)", "signs": "agree"}, "formation_energy_eV": {"reaction": "Ti(solid) + 3 HBr(g) → TiBr3* + 1.5 H2(g)", "rev-vdW-DF2": -6.09, "r²SCAN+rVV10": -6.79, "optB88-vdW": -6.44, "RPBE": -4.71, "range": "2.08 eV, 35% of their mean size (0.70 eV without RPBE)", "signs": "agree"}, "desorption": {"about": "Whole, by detailed balance with an ideal gas, assuming that every collision sticks with no barrier, on 15 sites a nm². It may react sooner. The adsorbate's atoms vibrate harmonically on a rigid slab, with imaginary modes and those under 50 cm⁻¹ raised to that, which understates the entropy of what is loosely bound.", "°C": [200, 300, 400], "rev-vdW-DF2_zero_point_change_on_adsorbing_eV": 0.03, "free_energy_of_adsorption_at_10_Pa_eV": {"rev-vdW-DF2": [-1.94, -1.66, -1.38], "r²SCAN+rVV10": [-2.23, -1.94, -1.66], "optB88-vdW": [-2.03, -1.75, -1.47], "RPBE": [-0.38, -0.1, 0.18]}, "log10_rate_constant_per_s": {"rev-vdW-DF2": [-17.0, -10.9, -6.7], "r²SCAN+rVV10": [-20.0, -13.5, -8.9], "optB88-vdW": [-18.0, -11.8, -7.4], "RPBE": [-0.4, 2.7, 4.9], "range": [19.6, 16.2, 13.8], "range_without_RPBE": [3.0, 2.6, 2.2]}}, "in_rev-vdW-DF2": {"bonded": "Ti to 1 N and 4 Ti; Br to 1 Ti (×3)", "bonds_to_the_slab_Å": {"Ti1–N(s)": [1.94], "Ti1–Ti(s)": [2.85, 3.02, 3.02, 3.23], "Br2–Ti(s)": [2.78], "Br3–Ti(s)": [2.78], "Br4–Ti(s)": [2.74]}, "own_bonds_Å": {"Ti1–Br2": 2.47, "Ti1–Br3": 2.47, "Ti1–Br4": 2.49}, "bader_charge_e": -0.37, "bader_charges_e": {"Ti1": 1.49, "Br2": -0.62, "Br3": -0.62, "Br4": -0.6}, "work_function_eV": {"clean": 3.17, "with_it": 4.13}, "d_band_centre_of_the_bonded_atoms_when_clean_eV": 0.79, "moment_of_the_cell_μB": 0.74, "largest_move_of_a_slab_atom_Å": 0.16, "wavenumbers_cm-1": "43 47 51 61 76 97 100 104 161 237 304 314", "structure_Å": "Ti1 0.00 0.00 2.01; Br2 -2.16 -0.98 2.71; Br3 2.37 -0.08 2.71; Br4 -0.48 2.35 2.68; Ti(s) 0.47 -2.38 -0.13; Ti(s) -0.39 1.95 -0.03; Ti(s) 2.20 0.20 -0.05; Ti(s) -2.11 -0.66 -0.05; N(s) 0.04 -0.21 0.09"}, "run_times": ["a search for a fragment's poses with the learned potential PET-MAD (100 atoms): 282 s on 16 vCPUs (AMD EPYC).", "relaxations with a learned potential, and not DFT (100 atoms): 16 s on one shared H100.", "rev-vdW-DF2 relaxation of a slab, 4 runs (96 to 100 atoms): 72 to 665 s each on 16 vCPUs (AMD EPYC, Intel Xeon).", "rev-vdW-DF2 single point on a slab, with a search for lower electronic states, 3 runs (96 to 100 atoms): 30 to 1,072 s each on 16 vCPUs (AMD EPYC, Intel Xeon).", "r²SCAN+rVV10 single point on a slab, with a search for lower electronic states, 2 runs (96 to 100 atoms): 222 to 724 s each on 16 vCPUs (AMD EPYC).", "optB88-vdW single point on a slab, with a search for lower electronic states, 2 runs (96 to 100 atoms): 52 to 354 s each on 16 vCPUs (AMD EPYC).", "RPBE single point on a slab, with a search for lower electronic states, 2 runs (96 to 100 atoms): 204 to 256 s each on 16 vCPUs (AMD EPYC, Intel Xeon).", "rev-vdW-DF2 force constants of an adsorbate by finite differences in the DFT code (100 atoms): 2,134 s on 16 vCPUs (Intel Xeon)."]}